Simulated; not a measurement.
{"formula": "Bi4Ge3O12", "space_group": "I-43d", "property": "Seebeck coefficient against doping and temperature", "of": {"carriers": "electrons"}, "method": {"name": "Boltzmann equation at a constant relaxation time, on r²SCAN's bands with spin–orbit coupling", "program": "The DFT code and BoltzTraP2 26.3.1"}, "notes": ["BoltzTraP2 interpolated the bands from 38 k-points that symmetry leaves distinct, and misses further points near the edges by about 3 meV.", "Each mass is that of one parabolic band with as many electrons and the same conductivity or Seebeck coefficient.", "While one sign of carrier conducts, the coefficient depends on how the relaxation time changes with energy, and not on its length. The second set of values has scattering in proportion to the density of states, which in doped crystals missed measurements by more, nearly always falling short, and sometimes had the wrong sign.", "The highest power factor is sought among the dopings of 10¹⁷ to 10²¹ per cm³ that give the coefficient the carriers' own sign, and leave the Fermi level within 0.5 eV of the gap.", "Doping only moves the Fermi level in the static crystal's bands, which is crude at 10²¹ per cm³. Phonon drag and polarons are left out, and whether the crystal can be so doped or so heated isn't calculated.", "The remaining notes are on the crystal's structure and ground state.", "With spin–orbit coupling a gap in r²SCAN is usually too narrow, so it needn't be nearer the real one than the gap without."], "caution": "Some of these results are doubtful; see the notes after them.", "structure": {"cell": {"a": 10.543}, "sites": [["Bi", "16c", 0.0865, 0.0865, 0.0865], ["Ge", "12a", 0.375, 0, 0.25], ["O", "48e", 0.0383, 0.1237, 0.6804]], "relaxed_in": "r²SCAN", "starting_structure": "a measured one from the Crystallography Open Database"}, "values": {"net_doping_per_cm3": [1e+18, 1e+19, 1e+20, 1e+21], "seebeck_coefficient_microvolt_per_K": {"300 K": [-678, -480, -280, -80], "600 K": [-728, -529, -331, -132], "900 K": [-760, -562, -363, -165]}, "seebeck_coefficient_with_scattering_by_density_of_states_microvolt_per_K": {"300 K": [-667, -468, -269, -57], "600 K": [-710, -511, -312, -111], "900 K": [-747, -548, -350, -154]}, "conductivity_over_relaxation_time_1e18_per_ohm_m_s": {"300 K": [0.011, 0.11, 1.0, 8.3], "600 K": [0.0073, 0.073, 0.71, 5.9], "900 K": [0.0053, 0.053, 0.52, 4.5]}, "fermi_level_above_the_conduction_band_bottom_eV": {"300 K": [-0.16, -0.1, -0.03, 0.05], "600 K": [-0.36, -0.24, -0.12, 0.02], "900 K": [-0.57, -0.4, -0.21, -0.02]}, "conductivity_mass_in_electron_masses": {"300 K": [2.7, 2.7, 2.7, 3.4], "600 K": [3.9, 3.9, 3.9, 4.8], "900 K": [5.3, 5.3, 5.4, 6.3]}, "seebeck_mass_in_electron_masses": {"300 K": [4.2, 4.2, 4.0, 2.8], "600 K": [3.1, 3.1, 3.0, 2.6], "900 K": [2.6, 2.6, 2.6, 2.3]}, "highest_power_factor_over_relaxation_time_1e10_W_per_m_K2_s": {"300 K": 10, "600 K": 12, "900 K": 13}, "doping_at_that_power_factor_per_cm3": {"300 K": 3e+20, "600 K": 5e+20, "900 K": 7e+20}, "seebeck_coefficient_at_that_power_factor_microvolt_per_K": {"300 K": -186, "600 K": -191, "900 K": -194}, "gap_of_these_bands_eV": 3.71}, "ground_state": {"method": "r²SCAN", "program": "dft", "energy_above_hull_meV_per_atom": 0, "magnetic_order": "none"}, "notes_on_the_results": {"notes": ["The bands have a gap of 3.71 eV, against a gap of 4.18 eV without spin–orbit coupling.", "Within 0.3 eV of their bottom, the conduction bands have minima at a point near k = (0.79, 0.19, 0.19) (one valley, in one spin–orbit branch), at a point near k = (0.69, 0.02, 0) (one valley, in one spin–orbit branch, 0.01 eV higher), at a point near k = (0.67, 0.08, 0) (one valley, 0.12 eV higher) and at a point near k = (0.79, 0.13, 0.12) (8 valleys, 0.20 eV higher). Here k is in the reciprocal axes of the conventional cell. Valleys with a barrier of under 15 meV between them count as one. Where the coupling parts the spins, a valley that is named for a point may lie beside it.", "The remaining notes are on the crystal's structure and ground state.", "The ground state's band edges weren't searched for again with spin–orbit coupling, so its gap with that may be too wide.", "Without spin–orbit coupling, a wide gap in r²SCAN of an oxide of Bi is typically within about 10% of the measured edge of absorption."], "on_the_method": {"known_error": "In our only tests with gaps over 1 eV in r²SCAN, on three oxides and TiCoSb, whose gaps reach 2.2 eV, it fell short of all 14 measured coefficients, typically by a third."}}, "run_times": {"this_property": ["r²SCAN+SOC single point with band energies, 4 runs (38 atoms, 3×3×3 k-mesh): from 47 s (bands at 8 k-points) to 2.8 min (bands at 47 k-points) on 16 vCPUs (AMD EPYC), summing to 5.3 min.", "BoltzTraP2, band interpolation and Boltzmann transport (38 atoms, 52 bands, 38 irreducible k-points): 9 s on 4 vCPUs (AMD EPYC).", "BoltzTraP2, band interpolation and search for valleys (38 atoms, 52 bands, 38 irreducible k-points): 3 s on 4 vCPUs (AMD EPYC).", "Together these used 86 vCPU-minutes."]}}